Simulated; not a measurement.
{"formula": "Rb2PtSe2", "space_group": "Immm", "property": "relaxed structure and formation energy", "method": {"name": "r²SCAN+rVV10", "program": "our DFT code", "known_error": "On compounds with a large volume per atom in our tests, it missed measured formation enthalpies by 0.06 eV per atom and volumes by 1.7% on average. Its competing phases and elements may have used any of our builds. Put on one zero, their energies agreed within 0.13 meV per atom in nine of ten, but about one magnetic run in fifty ended in another state."}, "notes": ["A learned potential took the relaxation's first steps, and DFT finished it. No distortion of lower symmetry was looked for, except any that an order of spins or orbitals brings, so the crystal may be unstable against one.", "The values with spin–orbit coupling rest on a further run, with no atom moved. All the others leave it out. In our tests on six compounds, our DFT code and VASP differed by 0.01 eV per atom on average in the coupling's effect on the formation energy.", "The hull is built from a list of measured and predicted phases of these elements, in the same method. Most of those were relaxed by a learned potential and then loosely by DFT, which in a few left the potential's cell as it was.", "In our tests the cohesive energies of 22 transition metals missed by 0.4 eV per atom on average, and a compound carries its elements' errors in proportion.", "The formation energy is relative to bcc Rb, fcc Pt and trigonal Se.", "The gap in r²SCAN+rVV10 is typically 20 to 30% too narrow, by our tests."], "caution": "Some of these results are doubtful; see the notes after them.", "values": {"formation_energy_eV_per_atom": -1.057, "energy_above_hull_meV_per_atom": 0, "cohesive_energy_eV_per_atom": 3.69, "band_gap_eV": 1.26, "gap_is_direct": false, "least_direct_gap_eV": 1.88, "density_g_per_cm3": 6.06, "volume_Å3_per_atom": 28.7, "magnetic_order": "none", "formation_energy_with_spin_orbit_eV_per_atom": -1.042, "band_gap_with_spin_orbit_eV": 1.24, "least_direct_gap_with_spin_orbit_eV": 1.76, "dimensions_of_bonding": 3, "is_polar": false, "nearest_neighbours_Å": {"Pt–Se": 2.49, "Rb–Se": 3.45}, "neighbours": {"Rb": "6 Se (2 at 3.45 and 4 at 3.48 Å)", "Pt": "4 Se at 2.49 Å [PtSe₄ square, angles 81 to 99°]", "Se": "2 Pt at 2.49 Å (99° apart) and 6 Rb (2 at 3.45 and 4 at 3.48 Å)"}, "shortest_distances_of_other_pairs_Å": {"Rb–Pt": 3.59, "Rb–Rb": 3.78, "Pt–Pt": 3.78}, "lowest_mixture_of_other_formulas": [{"formula": "Rb2Pt3Se4", "space_group": "Fddd", "share_of_atoms": 0.6, "formation_energy_eV_per_atom": -0.765, "structure_is_by_analogy": true}, {"formula": "Rb2Se", "space_group": "Pnma", "share_of_atoms": 0.4, "formation_energy_eV_per_atom": -1.264, "structure_is_by_analogy": true}], "energy_above_that_mixture_meV_per_atom": -93}, "structure": {"cell": {"a": 3.78, "b": 7.55, "c": 10.059}, "sites": [["Rb", "4i", 0, 0, 0.3031], ["Pt", "2b", 0, 0.5, 0.5], ["Se", "4g", 0, 0.215, 0]], "relaxed_in": "r²SCAN+rVV10", "before_relaxation": {"source": "a calculated one from the Materials Project", "space_group": "Immm", "cell": {"a": 3.796, "b": 7.619, "c": 10.201}, "sites": [["Rb", "4i", 0, 0, 0.3027], ["Pt", "2b", 0, 0.5, 0.5], ["Se", "4g", 0, 0.2133, 0]]}}, "notes_on_the_results": {"notes": ["Through its 4 Se, Pt shares edges with 2 Pt. That count leaves out Rb.", "The Rb₂Se in the mixture lies 3 meV per atom below a measured form, which is in space group Fm-3m (COD 1535077).", "Learned potentials relaxed some other structures of this formula and put them higher, and DFT didn't calculate them, so one may still be lower. The nearest is in space group Cmc2_1, and is estimated to lie about 30 meV per atom higher.", "The relaxed crystal is itself among the listed phases, one from the Materials Project, and the Materials Project or the COD lists a sample in its space group.", "No moments survive from a start with parallel spins.", "The band gap is indirect, from Γ to a point near k = (0.27, 0.51, 0.08). The least direct gap lies at a point near k = (0.22, 0.46, 0.06). Here k is in the reciprocal axes of the conventional cell."]}, "run_times": {"relaxation_and_ground_state": ["Our DFT code, r²SCAN+rVV10 single point, 3 runs (5 atoms): from 4 s (48 k-points) to 8 s (288 k-points) on 4 vCPUs (AMD EPYC), summing to 19 s.", "Our DFT code, r²SCAN+rVV10 relaxation (5 atoms, 72 k-points, 6 steps): 11 s on 4 vCPUs (AMD EPYC).", "Our DFT code, r²SCAN+rVV10 single point with band energies, 4 runs (5 atoms, 72 k-points): from 5 s (bands at 15 k-points) to 9 s (bands at 78 k-points) on 4 vCPUs (AMD EPYC), summing to 26 s.", "Our DFT code, r²SCAN+rVV10+SOC single point with band energies (5 atoms, 48 k-points, bands at 12 k-points): 8 s on 4 vCPUs (AMD EPYC).", "Together these used 4.3 vCPU-minutes."]}}